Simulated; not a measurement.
{"formula": "C26H28Cl2N4O2RuS2", "space_group": "C2", "property": "Mössbauer parameters", "of": {"nucleus": "99Ru"}, "method": {"name": "r²SCAN+rVV10", "program": "dft", "known_error": "In our tests its isomer shifts missed 11 measured ones by 0.06 mm/s on average, of a range of 1.9."}, "notes": ["The parameters are for atoms at rest. Velocities are for the γ ray of 89.4 keV. The coupling is eQVzz, for the excited level's tabulated quadrupole moment Q of +231 mb (Stone, IAEA, INDC(NDS)-0833, 2021).", "The isomer shift is against Ru metal, from the density at the nucleus by a straight line that is fitted to the measured shifts of 11 sites. Four of those are complex ions, which we calculated in salts of our own choice. We haven't compared this nucleus's calculated couplings with measured ones.", "The remaining notes are on the crystal's structure and ground state.", "In a crystal of molecules, the gap in r²SCAN+rVV10 was typically 35 to 45% narrower than by G₀W₀ in our tests."], "structure": {"cell": {"a": 15.641, "b": 10.202, "c": 8.16, "beta": 94.87}, "sites": [["N", "4c", 0.0313, 0, 0.1653], ["N", "4c", 0.1323, 0.1458, 0.9949], ["H", "4c", 0.0347, 0.7369, 0.1844], ["H", "4c", 0.0508, 0.1618, 0.4154], ["H", "4c", 0.061, 0.5993, 0.6617], ["H", "4c", 0.0692, 0.4895, 0.0399], ["H", "4c", 0.0896, 0.3232, 0.4671], ["H", "4c", 0.1049, 0.0804, 0.6945], ["H", "4c", 0.1013, 0.5046, 0.2558], ["H", "4c", 0.1374, 0.8879, 0.253], ["H", "4c", 0.1465, 0.2176, 0.3355], ["H", "4c", 0.1567, 0.3957, 0.1277], ["H", "4c", 0.1617, 0.6989, 0.029], ["H", "4c", 0.1825, 0.2916, 0.849], ["H", "4c", 0.2011, 0.9428, 0.5401], ["H", "4c", 0.194, 0.4966, 0.8305], ["Ru", "2a", 0, 0.1607, 0], ["C", "4c", 0.016, 0.7825, 0.7528], ["C", "4c", 0.0261, 0.919, 0.7591], ["C", "4c", 0.0696, 0.7048, 0.667], ["C", "4c", 0.0841, 0.2472, 0.3726], ["C", "4c", 0.0948, 0.9755, 0.6855], ["C", "4c", 0.095, 0.4386, 0.1504], ["C", "4c", 0.1136, 0.9698, 0.1769], ["C", "4c", 0.1346, 0.7646, 0.5887], ["C", "4c", 0.149, 0.8987, 0.5999], ["C", "4c", 0.1696, 0.0483, 0.0953], ["C", "4c", 0.1964, 0.212, 0.934], ["C", "4c", 0.2237, 0.661, 0.0037], ["C", "4c", 0.2403, 0.5569, 0.9013], ["O", "4c", 0.0535, 0.379, 0.7419], ["S", "4c", 0.0218, 0.3114, 0.1966], ["Cl", "4c", 0.1983, 0.6706, 0.4685]], "relaxed_in": "r²SCAN+rVV10", "starting_structure": "a measured one from the Crystallography Open Database"}, "values": {"sites": {"Ru": {"isomer_shift_mm_per_s": -0.37, "quadrupole_coupling_mm_per_s": -0.47, "Vzz_1e21_V_per_m2": -6.12, "asymmetry": 0.19, "Vzz_axis": "towards a neighbouring N"}}}, "ground_state": {"method": "r²SCAN+rVV10", "program": "dft", "energy_above_hull_meV_per_atom": 263, "magnetic_order": "none"}, "notes_on_the_results": {"notes": ["By Löwdin's projections, Ru's d orbitals hold 7.12 electrons, and dxy + dx²−y² − (dxz + dyz)/2 − dz² is 0.00, with z along the axis of Vzz. These counts move charge from anions to cations, so they compare only between sites with like neighbours, and to about 0.03 electron. A positive imbalance makes Vzz more positive, but uneven p orbitals, which aren't counted, often outweigh it.", "The remaining notes are on the crystal's structure and ground state.", "Its volume ends 5% smaller than in the measured structure from which it began. The calculation leaves out thermal and zero-point expansion."]}, "run_times": {"this_property": ["r²SCAN+rVV10 single point with electric field gradients (65 atoms, 72 k-points): 20 s on 16 vCPUs (AMD EPYC).", "r²SCAN+rVV10 single point (65 atoms, 72 k-points): 46 s on 16 vCPUs (AMD EPYC).", "Together these used 18 vCPU-minutes."]}}